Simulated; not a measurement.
{"step": "Al(N(CH3)2)(Cp)* → Al(Cp)* + N(CH3)2*", "abbreviations": {"Cp": "cyclopentadienyl, C5H5"}, "face": "Al₃Ti(110)", "about": "Part of a network of reactions for the thermal atomic layer deposition of Al3Ti on itself. The slab was cut from the crystal at rev-vdW-DF2's lattice (a = 3.833, c = 8.610 Å), and is 8.1 Å thick, with its lowest 57% of atoms held and Al outermost. In rev-vdW-DF2 it had the lowest surface energy of 23 endings of 9 low-index faces that aren't polar, each in its smallest cell, at chemical potentials midway between those of the film's equilibria with its two neighbouring solids. In rev-vdW-DF2's tests of this slab with Cl, CO and an adatom, a finer k-mesh than the energies' moved an energy of adsorption by up to 0.03 eV (1.9%), a wider cell (where the site was the same) by 0.007 eV (0.5%), and more held layers by 0.07 eV (4.5%), where the percentages are of those energies' mean size.", "method": "Plane-wave PAW DFT in our DFT code. rev-vdW-DF2 made the structures and vibrations, from starts that learned potentials proposed, and r²SCAN+rVV10, optB88-vdW and RPBE are single points on those structures. optB88-vdW is close kin to rev-vdW-DF2, so their agreement shows little, and RPBE has no dispersion, so it binds large fragments too weakly. A star marks what is adsorbed. Each fragment is alone in its cell on a clean face, where a film that grows is crowded and rough. Energies are electronic, with no zero-point energy unless they say so. The slab is Al66Ti18, with its lowest 48 atoms held, in a cell of 1.40 nm² by 25 Å, with a dipole correction. Its k-mesh is 2×2 shifted for structures and 3×3 shifted for energies, which are extrapolated from a Gaussian smearing of 0.2 eV. Each energy had a search for lower electronic states. rev-vdW-DF2's also tested for a magnet, and the other methods have spin only where it found one. Wavenumbers are with the slab held still, so by the reduced mass the stretch of a bond to one of its atoms is too low, by up to about half where that atom is much the lighter. Reactants and products are each at their lowest found, and apart, from runs that aren't among those timed here. Atoms count as bonded within 1.22 times the sum of their covalent radii plus 0.1 Å, and hollows of different stacking aren't told apart.", "search": "The learned potential PET-MAD began 18 scans and 40 guesses with the bonds half made, and refined the lowest, which it also tried at 24 other places. Another learned potential climbed from 32 copies of the lowest tops. DFT tried 3 of the lowest paths, and a lower one may exist. Moves between sites and conformers are taken to be faster than the step. One calculator jumped between all these structures, which is the likely cause of any warning on its trajectory's energy.", "known_errors": ["Against 15 barriers of small molecules on Ru, Rh, Ir and NiAl, derived from measurements (three are those of functionals that match molecular beams, one of them RPBE), the mean absolute error was 0.41 eV (46% of the mean size) in rev-vdW-DF2, 0.50 (55%) in r²SCAN+rVV10, 0.35 (39%) in optB88-vdW and 0.16 (18%) in RPBE. On average rev-vdW-DF2 put the 7 from the gas 0.56 eV (77%) too low, the 5 splittings on the surface 0.29 eV (31%) too low and the 3 recombinations 0.28 eV (22%) too high. In rev-vdW-DF2, 29 differences between them of over 0.2 eV (0.87 on average) were 58% off, and 86% had the right sign. So rev-vdW-DF2 missed our pass mark (0.2 eV and 25%, with differences under 50% off and 85% right in sign). RPBE met it. Trends between faces are barely tested. No measured case had a halogen, a precursor or a large ligand, or was on Mo or a silicide.", "In all 26 whole reactions that were checked against tabulated enthalpies (of metal halides, carbonyls and RuO₄), all four methods put the way from the gaseous precursor to the film too far uphill, by a mean 1.6 to 1.9 eV a molecule (47% to 57% of the mean size). Their spread doesn't show this error, and how it's shared among the steps is unknown.", "A random 162 steps were searched again on PET-MAD alone, about three times as hard and from another seed. In rev-vdW-DF2 its top was over 0.1 eV lower (about 14% of a typical barrier) in 24, and that much higher in 11. Only 10 of the lower ones were converged saddles that lead to the products, and those were at most 0.5 eV lower.", "As a test of the program alone, VASP made r²SCAN+rVV10 single points on the same structures for 1099 steps of smaller fragments without spin. Its barriers differed from our DFT code's by a mean 0.004 eV (0.6% of their mean size), and by at most 0.03."], "outcome": "The top is a saddle that was converged on DFT's forces, with a negative curvature along its mode. DFT relaxations from its two sides gave the structures before and after it. Those could stop at 0.05 eV/Å, so either may be a shelf and no true minimum.", "top_above_the_reactants_eV": {"rev-vdW-DF2": 0.96, "r²SCAN+rVV10": 0.96, "optB88-vdW": 0.95, "RPBE": 0.8, "range": "0.16 eV, 17% of their mean size (0.01 eV without RPBE)"}, "reaction_energy_eV": {"rev-vdW-DF2": 0.23, "r²SCAN+rVV10": 0.15, "optB88-vdW": 0.25, "RPBE": -0.04, "range": "0.29 eV, 173% of their mean size (0.10 eV without RPBE)", "signs": "differ, but only by RPBE's"}, "rates": {"about": "By transition-state theory, at kT/h over the highest in free energy of the top and the two sides, with no tunnelling, diffusion or count of equivalent paths. Where two fragments meet, a constant is per site, and is to be multiplied by both coverages. The adsorbate's atoms vibrate harmonically on a rigid slab, with imaginary modes and those under 50 cm⁻¹ raised to that, which understates the entropy of what is loosely bound.", "°C": [200, 300, 400], "forward": {"rev-vdW-DF2_zero_point_change_to_the_top_eV": -0.03, "rev-vdW-DF2_prefactor_over_the_top_at_300_°C_per_s": "2.0e+13", "log10_rate_constant_per_s": {"rev-vdW-DF2": [3.4, 5.2, 6.4], "r²SCAN+rVV10": [3.3, 5.1, 6.4], "optB88-vdW": [3.4, 5.2, 6.4], "RPBE": [5.1, 6.5, 7.6], "range": [1.8, 1.4, 1.2], "range_without_RPBE": [0.1, 0.1, 0.0]}}, "backward": {"rev-vdW-DF2_zero_point_change_to_the_top_eV": -0.04, "rev-vdW-DF2_prefactor_over_the_top_at_300_°C_per_s": "5.3e+12", "log10_rate_constant_per_s": {"rev-vdW-DF2": [5.3, 6.6, 7.6], "r²SCAN+rVV10": [4.5, 5.9, 7.0], "optB88-vdW": [5.7, 6.9, 7.8], "RPBE": [4.2, 5.7, 6.8], "range": [1.5, 1.2, 1.0], "range_without_RPBE": [1.2, 1.0, 0.8]}}}, "in_rev-vdW-DF2": {"apart": {"Al(N(CH3)2)(Cp)*": "Al to 4 Al and 1 Ti; N to 1 Al; C to 1 Al", "Al(Cp)*": "Al to 4 Al and 1 Ti", "N(CH3)2*": "N to 2 Al"}, "along_the_path": {"before": {"eV_against_the_top_on_the_structures_mesh": -0.96, "parting_Al1–N6_Å": 1.98, "bonded": "Al to 4 Al and 1 Ti; N to 1 Al; C to 1 Al"}, "top": {"eV_against_the_top_on_the_structures_mesh": 0.0, "parting_Al1–N6_Å": 3.27, "bonded": "Al to 3 Al and 1 Ti; N to 1 Al"}, "after": {"eV_against_the_top_on_the_structures_mesh": -0.56, "parting_Al1–N6_Å": 3.98, "bonded": "Al to 3 Al and 1 Ti; N to 2 Al"}}, "at_the_top": {"bonds_to_the_slab_Å": {"Al1–Ti(s)": [2.64], "Al1–Al(s)": [2.82, 2.85, 3.11], "N6–Al(s)": [1.87]}, "own_bonds_Å": {"C2–N6": 1.45, "N6–C7": 1.45, "Al1–C11": 2.3, "Al1–C13": 2.39, "C11–C13": 1.42, "Al1–C15": 2.38, "C13–C15": 1.42, "Al1–C17": 2.27, "C15–C17": 1.42, "Al1–C19": 2.24, "C11–C19": 1.43, "C17–C19": 1.43}, "bader_charge_e": -0.76, "bader_charges_e": {"Al1": 0.82, "C2": 0.34, "N6": -1.36, "C7": 0.33, "C11": -0.23, "C13": -0.17, "C15": -0.19, "C17": -0.24, "C19": -0.24}, "work_function_eV": {"clean": 4.3, "with_it": 3.85}, "d_band_centre_of_the_bonded_atoms_when_clean_eV": 1.23, "largest_move_of_a_slab_atom_Å": 0.21, "wavenumbers_cm-1": "45i 38 52 62 82 115 134 142 163 167 196 205 213 241 271 284 401 490 582 590 765 775 796 834 837 858 875 937 1000 1003 1042 1049 1053 1068 1109 1115 1144 1221 1242 1338 1342 1390 1406 1410 1412 1416 1417 1441 1462 2809 2833 2854 2860 2959 2973 3119 3129 3138 3145 3185", "structure_Å": "Al1 0.00 0.00 1.42; C2 2.14 -3.49 2.77; H3 1.43 -4.17 2.26; H4 3.10 -4.04 2.87; H5 1.76 -3.31 3.80; N6 2.29 -2.25 2.03; C7 3.19 -1.34 2.70; H8 4.22 -1.75 2.80; H9 3.27 -0.39 2.16; H10 2.85 -1.12 3.74; C11 -1.29 -0.69 3.19; H12 -1.88 -1.60 3.12; C13 -1.76 0.63 2.92; H14 -2.76 0.89 2.57; C15 -0.68 1.53 3.12; H16 -0.71 2.61 2.97; C17 0.46 0.77 3.51; H18 1.45 1.17 3.74; C19 0.08 -0.60 3.58; H20 0.71 -1.44 3.85; Ti(s) 0.44 -0.03 -1.18; Al(s) -0.93 -2.25 -0.06; Al(s) 1.86 -2.18 0.21; Al(s) -0.94 2.19 -0.09"}}, "run_times": ["a search for a fragment's poses with the learned potential PET-MAD (104 atoms): 778 s on 16 vCPUs (AMD EPYC).", "a search for a step's saddles with the learned potential PET-MAD (104 atoms): 1,158 s on 16 vCPUs (AMD EPYC).", "rev-vdW-DF2 search for a saddle and its ends in our DFT code, with the learned potential PET-MAD choosing the steps, 2 runs (104 atoms): 773 to 1,305 s each on 16 vCPUs (AMD EPYC, Intel Xeon).", "rev-vdW-DF2 relaxation of a slab in our DFT code (84 atoms): 22 s on 16 vCPUs (AMD EPYC).", "rev-vdW-DF2 single point on a slab in our DFT code, with a search for lower electronic states, 3 runs (84 to 104 atoms): 16 to 228 s each on 16 vCPUs (AMD EPYC).", "r²SCAN+rVV10 single point on a slab in our DFT code, with a search for lower electronic states, 2 runs (84 to 104 atoms): 87 to 135 s each on 16 vCPUs (AMD EPYC).", "optB88-vdW single point on a slab in our DFT code, with a search for lower electronic states, 2 runs (84 to 104 atoms): 23 to 45 s each on 16 vCPUs (AMD EPYC).", "RPBE single point on a slab in our DFT code, with a search for lower electronic states, 2 runs (84 to 104 atoms): 21 to 40 s each on 16 vCPUs (AMD EPYC).", "searches for saddles and their ends with a learned potential, and not DFT (104 atoms): 25 s on one shared H100.", "rev-vdW-DF2 force constants of an adsorbate by finite differences in our DFT code, 4 runs (104 atoms): 342 to 937 s each on 16 vCPUs (AMD EPYC)."]}